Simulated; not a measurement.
{"formula": "CaMn(SO4)2", "space_group": "P-3m1", "property": "band gap and magnetic moments under pressure", "method": {"name": "r²SCAN+U (U = 1.7 eV on Mn), from cells of slightly less and more volume with the shape and atoms relaxed, at 0 K", "program": "dft", "known_error": "In our tests of r²SCAN on nine mostly stiff crystals without moments, the gap's dE/d ln V was on average 1.0 eV from the measured one and its dE/dP 7 meV per GPa, though a soft crystal's error per GPa can be many times that, and those tests say nothing of a magnet's slopes."}, "notes": ["The remaining notes are on the crystal's structure and ground state.", "In our tests on oxides of divalent Mn or Ni, the gap in r²SCAN with a U was mostly too narrow, by up to 1.8 eV.", "r²SCAN+U can choose the wrong magnetic order, or give one to a crystal that really has none."], "values": {"gap_slope_with_pressure_meV_per_GPa": -35.9, "gap_slope_with_log_volume_eV": 2.81, "least_direct_gap_slope_with_log_volume_eV": 2.95, "log_moment_slope_with_log_volume": 0.02, "hydrostatic_bulk_modulus_GPa": 78.3}, "structure": {"cell": {"a": 5.148, "c": 6.804}, "sites": [["Ca", "1a", 0, 0, 0], ["Mn", "1b", 0, 0, 0.5], ["S", "2d", "1/3", "2/3", 0.2119], ["O", "2d", "1/3", "2/3", -0.0033], ["O", "6i", 0.1764, 0.8236, 0.2835]], "relaxed_in": "r²SCAN+U (U = 1.7 eV on Mn)", "starting_structure": "a calculated one from the Alexandria database"}, "ground_state": {"method": "r²SCAN+U", "program": "dft", "energy_above_hull_meV_per_atom": 51, "band_gap_eV": 5.05, "magnetic_order": "antiferromagnetic"}, "notes_on_the_results": {"notes": ["With 2% less and more volume (steps of 0.02 in ln V), and the shape and atoms relaxed, in the same magnetic order, the pressure changes by +1.65 and −1.48 GPa, which is a bulk modulus of 78.3 GPa. Each 1% of volume changes a by 0.24% and c by 0.51%.", "The r²SCAN+U gap changes by −61 meV when squeezed and by +52 meV when stretched, so dE/d ln V is 2.81 eV and dE/dP is −35.9 meV per GPa.", "The least direct gap changes by −64 meV when squeezed and by +54 meV when stretched, so its dE/d ln V is 2.95 eV and its dE/dP is −37.7 meV per GPa.", "The integral of the spin density's size, which is 0.42 μB per atom, changes by −0.04% when squeezed and by +0.04% when stretched, so d ln m/d ln V is 0.02."]}, "run_times": {"this_property": ["r²SCAN+U relaxation in a fixed cell, 7 runs (24 atoms, 120 k-points, spin-polarised): from 19 s (2 steps) to 57 s (6 steps) on 16 vCPUs, summing to 4.5 min.", "r²SCAN+U single point with band energies, 3 runs (24 atoms, 120 k-points, bands at 59 k-points, spin-polarised): 24 to 95 s each on 16 vCPUs, summing to 2.8 min.", "Together these used 1.9 vCPU-hours."]}}